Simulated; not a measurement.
{"series": "Core levels after adsorption of Hacac on amorphous Al₂O₃", "what_changes": "how the surface is ended", "about": "These values are gathered from the members' own records, and the series may have further members that aren't given here. A pair of members is compared in the methods that have both. The methods disagree on it if two put it in opposite orders, each by more than any stated margin, and it's otherwise too close to tell if one is within that margin. Signs are counted likewise. A percentage is null where the mean size is within the margin. Agreement between methods doesn't show that they're right.", "quantities": [{"quantity": "O 1s binding energy from the clean face's vacuum level, in eV", "methods_and_checks": ["Plane-wave PAW DFT in VASP 6.6.1, as the difference of total energies with and without a core hole, corrected on a surface for the hole's periodic images. Each functional takes the same structure, which r²SCAN+rVV10 in our DFT code relaxed, mostly from a learned potential's proposal. Each element's binding energies are tied to one measured line, so the functionals' agreement on their size shows little, and it's their changes between members that test them. The runs have a frozen core, and on our test molecules r²SCAN's 2p shifts of Al, Si, P and S were on average 6 to 7% larger than all-electron PySCF's, by up to 0.6 eV, and some metals' were off by as large a share or more. A small shift whose initial- and final-state parts nearly cancel can be off by a larger one. A member with unlike atoms of an element gives the sort that its note names. Unless the quantity names an element, that atom can be of another element from one member to the next, as the one that binds comes first. Outside metals each face has its own zero, its vacuum level, so a change of binding energy between faces includes that of their potentials, and spectra wouldn't show it as it stands. Members can differ in their site and coverage, and their own records have the known errors."], "members": [{"member": "bare amorphous Al₂O₃", "note": "1s of O in Hacac, bonded to H and C, and to Al of the surface", "r²SCAN": 539.27, "HSE06": 539.32, "PBEsol": 539.26}, {"member": "amorphous Al₂O₃ with 7.2 F per nm²", "note": "1s of O in Hacac, bonded to C, and to Al of the surface; its sort is unchecked against measurements", "r²SCAN": 538.56, "HSE06": 538.55, "PBEsol": 538.57}, {"member": "amorphous Al₂O₃ with 7.2 OH per nm²", "note": "1s of O in Hacac, bonded to C, and to Al of the surface", "r²SCAN": 537.96, "HSE06": 537.96, "PBEsol": 537.97}]}, {"quantity": "shift from free Hacac's O bonded to H and C, in eV", "methods_and_checks": ["Plane-wave PAW DFT in VASP 6.6.1, as the difference of total energies with and without a core hole, corrected on a surface for the hole's periodic images. Each functional takes the same structure, which r²SCAN+rVV10 in our DFT code relaxed, mostly from a learned potential's proposal. Each element's binding energies are tied to one measured line, so the functionals' agreement on their size shows little, and it's their changes between members that test them. The runs have a frozen core, and on our test molecules r²SCAN's 2p shifts of Al, Si, P and S were on average 6 to 7% larger than all-electron PySCF's, by up to 0.6 eV, and some metals' were off by as large a share or more. A small shift whose initial- and final-state parts nearly cancel can be off by a larger one. A member with unlike atoms of an element gives the sort that its note names. Unless the quantity names an element, that atom can be of another element from one member to the next, as the one that binds comes first. Outside metals each face has its own zero, its vacuum level, so a change of binding energy between faces includes that of their potentials, and spectra wouldn't show it as it stands. Members can differ in their site and coverage, and their own records have the known errors."], "members": [{"member": "bare amorphous Al₂O₃", "note": "1s of O in Hacac, bonded to H and C, and to Al of the surface; counted from free Hacac's O bonded to H and C", "r²SCAN": 0.59, "HSE06": 0.65, "PBEsol": 0.54}, {"member": "amorphous Al₂O₃ with 7.2 F per nm²", "note": "1s of O in Hacac, bonded to H and C; counted from free Hacac's O bonded to H and C; its sort is unchecked against measurements", "r²SCAN": 1.13, "HSE06": 1.16, "PBEsol": 1.05}, {"member": "amorphous Al₂O₃ with 7.2 OH per nm²", "note": "1s of O in Hacac, bonded to H and C; counted from free Hacac's O bonded to H and C", "r²SCAN": 0.6, "HSE06": 0.65, "PBEsol": 0.49}], "agreement": {"margin": 0.1, "all methods": {"on_each_member's_sign": {"agree": 3, "disagree": 0}, "on_each_pair's_order": {"agree": 2, "disagree": 0, "too_close_to_tell": 1}}, "HSE06 against r²SCAN": {"on_each_member's_sign": {"agree": 3, "disagree": 0}, "on_each_pair's_order": {"agree": 2, "disagree": 0, "too_close_to_tell": 1}, "mean_difference": 0.0467, "mean_absolute_difference_as_percent_of_the_mean_size": 6.0, "mean_absolute_difference_in_changes_between_members_as_percent_of_their_mean_size": 5.6}, "PBEsol against r²SCAN": {"on_each_member's_sign": {"agree": 3, "disagree": 0}, "on_each_pair's_order": {"agree": 2, "disagree": 0, "too_close_to_tell": 1}, "mean_difference": -0.08, "mean_absolute_difference_as_percent_of_the_mean_size": 10.3, "mean_absolute_difference_in_changes_between_members_as_percent_of_their_mean_size": 11.1}}}, {"quantity": "C 1s binding energy from the clean face's vacuum level, in eV", "methods_and_checks": ["Plane-wave PAW DFT in VASP 6.6.1, as the difference of total energies with and without a core hole, corrected on a surface for the hole's periodic images. Each functional takes the same structure, which r²SCAN+rVV10 in our DFT code relaxed, mostly from a learned potential's proposal. Each element's binding energies are tied to one measured line, so the functionals' agreement on their size shows little, and it's their changes between members that test them. The runs have a frozen core, and on our test molecules r²SCAN's 2p shifts of Al, Si, P and S were on average 6 to 7% larger than all-electron PySCF's, by up to 0.6 eV, and some metals' were off by as large a share or more. A small shift whose initial- and final-state parts nearly cancel can be off by a larger one. A member with unlike atoms of an element gives the sort that its note names. Unless the quantity names an element, that atom can be of another element from one member to the next, as the one that binds comes first. Outside metals each face has its own zero, its vacuum level, so a change of binding energy between faces includes that of their potentials, and spectra wouldn't show it as it stands. Members can differ in their site and coverage, and their own records have the known errors."], "members": [{"member": "bare amorphous Al₂O₃", "note": "1s of C in Hacac, bonded to 2 C and O, and to O of the surface", "r²SCAN": 294.2, "HSE06": 294.38, "PBEsol": 294.14}, {"member": "amorphous Al₂O₃ with 7.2 F per nm²", "note": "1s of C in Hacac, bonded to O and 2 C; its own record has a doubt; its sort is unchecked against measurements. Its energy was slow to settle, probably as electrons drifted into a level that the hole pulls down, so every functional's value may include some or all of that transfer.", "HSE06": 294.18, "PBEsol": 293.81}, {"member": "amorphous Al₂O₃ with 7.2 OH per nm²", "note": "1s of C in Hacac, bonded to O and 2 C; its own record has a doubt. Its energy was slow to settle, probably as electrons drifted into a level that the hole pulls down, so every functional's value may include some or all of that transfer. Its values, but for PBEsol's, are from a second start, which stops sooner, with less transfer of electrons, and where a transfer is real the first may be the better.", "HSE06": 293.35, "PBEsol": 292.92}]}, {"quantity": "shift from free Hacac's C bonded to O and 2 C, in eV", "methods_and_checks": ["Plane-wave PAW DFT in VASP 6.6.1, as the difference of total energies with and without a core hole, corrected on a surface for the hole's periodic images. Each functional takes the same structure, which r²SCAN+rVV10 in our DFT code relaxed, mostly from a learned potential's proposal. Each element's binding energies are tied to one measured line, so the functionals' agreement on their size shows little, and it's their changes between members that test them. The runs have a frozen core, and on our test molecules r²SCAN's 2p shifts of Al, Si, P and S were on average 6 to 7% larger than all-electron PySCF's, by up to 0.6 eV, and some metals' were off by as large a share or more. A small shift whose initial- and final-state parts nearly cancel can be off by a larger one. A member with unlike atoms of an element gives the sort that its note names. Unless the quantity names an element, that atom can be of another element from one member to the next, as the one that binds comes first. Outside metals each face has its own zero, its vacuum level, so a change of binding energy between faces includes that of their potentials, and spectra wouldn't show it as it stands. Members can differ in their site and coverage, and their own records have the known errors."], "members": [{"member": "bare amorphous Al₂O₃", "note": "1s of C in Hacac, bonded to 2 C and O, and to O of the surface; counted from free Hacac's C bonded to O and 2 C (the one at 292.87 eV in r²SCAN, 1.31, 1.38 and 1.49 Å from its heavy neighbours)", "r²SCAN": 1.33, "HSE06": 1.37, "PBEsol": 1.28}, {"member": "amorphous Al₂O₃ with 7.2 F per nm²", "note": "1s of C in Hacac, bonded to O and 2 C; counted from free Hacac's C bonded to O and 2 C (the mean of 2 such atoms, at 292.87 eV in r²SCAN); its own record has a doubt; its sort is unchecked against measurements. Its energy was slow to settle, probably as electrons drifted into a level that the hole pulls down, so every functional's value may include some or all of that transfer.", "HSE06": 1.14, "PBEsol": 0.96}, {"member": "amorphous Al₂O₃ with 7.2 OH per nm²", "note": "1s of C in Hacac, bonded to O and 2 C; counted from free Hacac's C bonded to O and 2 C (the mean of 2 such atoms, at 292.87 eV in r²SCAN); its own record has a doubt. Its energy was slow to settle, probably as electrons drifted into a level that the hole pulls down, so every functional's value may include some or all of that transfer. Its values, but for PBEsol's, are from a second start, which stops sooner, with less transfer of electrons, and where a transfer is real the first may be the better.", "HSE06": 0.3, "PBEsol": 0.07}]}, {"quantity": "shift from free Hacac's O bonded to C, in eV", "methods_and_checks": ["Plane-wave PAW DFT in VASP 6.6.1, as the difference of total energies with and without a core hole, corrected on a surface for the hole's periodic images. Each functional takes the same structure, which r²SCAN+rVV10 in our DFT code relaxed, mostly from a learned potential's proposal. Each element's binding energies are tied to one measured line, so the functionals' agreement on their size shows little, and it's their changes between members that test them. The runs have a frozen core, and on our test molecules r²SCAN's 2p shifts of Al, Si, P and S were on average 6 to 7% larger than all-electron PySCF's, by up to 0.6 eV, and some metals' were off by as large a share or more. A small shift whose initial- and final-state parts nearly cancel can be off by a larger one. A member with unlike atoms of an element gives the sort that its note names. Unless the quantity names an element, that atom can be of another element from one member to the next, as the one that binds comes first. Outside metals each face has its own zero, its vacuum level, so a change of binding energy between faces includes that of their potentials, and spectra wouldn't show it as it stands. Members can differ in their site and coverage, and their own records have the known errors."], "members": [{"member": "bare amorphous Al₂O₃", "note": "1s of O in Hacac, bonded to C, and to Al of the surface; counted from free Hacac's O bonded to C", "r²SCAN": 0.21, "HSE06": 0.19, "PBEsol": 0.12}, {"member": "amorphous Al₂O₃ with 7.2 F per nm²", "note": "1s of O in Hacac, bonded to C, and to Al of the surface; counted from free Hacac's O bonded to C; its sort is unchecked against measurements", "r²SCAN": 1.35, "HSE06": 1.36, "PBEsol": 1.24}, {"member": "amorphous Al₂O₃ with 7.2 OH per nm²", "note": "1s of O in Hacac, bonded to C, and to Al of the surface; counted from free Hacac's O bonded to C", "r²SCAN": 0.74, "HSE06": 0.77, "PBEsol": 0.64}], "agreement": {"margin": 0.1, "all methods": {"on_each_member's_sign": {"agree": 3, "disagree": 0}, "on_each_pair's_order": {"agree": 3, "disagree": 0}}, "HSE06 against r²SCAN": {"on_each_member's_sign": {"agree": 3, "disagree": 0}, "on_each_pair's_order": {"agree": 3, "disagree": 0}, "mean_difference": 0.00667, "mean_absolute_difference_as_percent_of_the_mean_size": 2.6, "mean_absolute_difference_in_changes_between_members_as_percent_of_their_mean_size": 4.4}, "PBEsol against r²SCAN": {"on_each_member's_sign": {"agree": 3, "disagree": 0}, "on_each_pair's_order": {"agree": 3, "disagree": 0}, "mean_difference": -0.1, "mean_absolute_difference_as_percent_of_the_mean_size": 13.0, "mean_absolute_difference_in_changes_between_members_as_percent_of_their_mean_size": 1.8}}}, {"quantity": "shift from free Hacac's C bonded to 3 H and C, in eV", "methods_and_checks": ["Plane-wave PAW DFT in VASP 6.6.1, as the difference of total energies with and without a core hole, corrected on a surface for the hole's periodic images. Each functional takes the same structure, which r²SCAN+rVV10 in our DFT code relaxed, mostly from a learned potential's proposal. Each element's binding energies are tied to one measured line, so the functionals' agreement on their size shows little, and it's their changes between members that test them. The runs have a frozen core, and on our test molecules r²SCAN's 2p shifts of Al, Si, P and S were on average 6 to 7% larger than all-electron PySCF's, by up to 0.6 eV, and some metals' were off by as large a share or more. A small shift whose initial- and final-state parts nearly cancel can be off by a larger one. A member with unlike atoms of an element gives the sort that its note names. Unless the quantity names an element, that atom can be of another element from one member to the next, as the one that binds comes first. Outside metals each face has its own zero, its vacuum level, so a change of binding energy between faces includes that of their potentials, and spectra wouldn't show it as it stands. Members can differ in their site and coverage, and their own records have the known errors."], "members": [{"member": "bare amorphous Al₂O₃", "note": "1s of C in Hacac, bonded to 3 H and C; counted from free Hacac's C bonded to 3 H and C (the one at 290.88 eV in r²SCAN, 1.50 Å from its heavy neighbour). Of its like atoms that share a line, only the one with the hole gives the shift. They differ in the gas, so a step to another member can include a change of atom.", "r²SCAN": -0.03, "HSE06": -0.05, "PBEsol": -0.09}, {"member": "amorphous Al₂O₃ with 7.2 F per nm²", "note": "1s of C in Hacac, bonded to 3 H and C; counted from free Hacac's C bonded to 3 H and C (the one at 290.88 eV in r²SCAN, 1.50 Å from its heavy neighbour); its sort is unchecked against measurements. Of its like atoms that share a line, only the one with the hole gives the shift. They differ in the gas, so a step to another member can include a change of atom.", "r²SCAN": 0.71, "HSE06": 0.72, "PBEsol": 0.62}, {"member": "amorphous Al₂O₃ with 7.2 OH per nm²", "note": "1s of C in Hacac, bonded to 3 H and C; the mean of 1 at -0.49 and 1 at -0.23 in r²SCAN; counted from free Hacac's C bonded to 3 H and C (the one at 290.88 eV in r²SCAN, 1.50 Å from its heavy neighbour) and free Hacac's C bonded to 3 H and C (the one at 291.21 eV in r²SCAN, 1.49 Å from its heavy neighbour)", "r²SCAN": -0.36, "HSE06": -0.34, "PBEsol": -0.45}], "agreement": {"margin": 0.1, "all methods": {"on_each_member's_sign": {"agree": 2, "disagree": 0, "too_close_to_tell": 1}, "on_each_pair's_order": {"agree": 3, "disagree": 0}}, "HSE06 against r²SCAN": {"on_each_member's_sign": {"agree": 2, "disagree": 0, "too_close_to_tell": 1}, "on_each_pair's_order": {"agree": 3, "disagree": 0}, "mean_difference": 0.00333, "mean_absolute_difference_as_percent_of_the_mean_size": 4.5, "mean_absolute_difference_in_changes_between_members_as_percent_of_their_mean_size": 3.7}, "PBEsol against r²SCAN": {"on_each_member's_sign": {"agree": 2, "disagree": 0, "too_close_to_tell": 1}, "on_each_pair's_order": {"agree": 3, "disagree": 0}, "mean_difference": -0.08, "mean_absolute_difference_as_percent_of_the_mean_size": 21.8, "mean_absolute_difference_in_changes_between_members_as_percent_of_their_mean_size": 2.8}}}, {"quantity": "shift from free Hacac's C bonded to H and 2 C, in eV", "methods_and_checks": ["Plane-wave PAW DFT in VASP 6.6.1, as the difference of total energies with and without a core hole, corrected on a surface for the hole's periodic images. Each functional takes the same structure, which r²SCAN+rVV10 in our DFT code relaxed, mostly from a learned potential's proposal. Each element's binding energies are tied to one measured line, so the functionals' agreement on their size shows little, and it's their changes between members that test them. The runs have a frozen core, and on our test molecules r²SCAN's 2p shifts of Al, Si, P and S were on average 6 to 7% larger than all-electron PySCF's, by up to 0.6 eV, and some metals' were off by as large a share or more. A small shift whose initial- and final-state parts nearly cancel can be off by a larger one. A member with unlike atoms of an element gives the sort that its note names. Unless the quantity names an element, that atom can be of another element from one member to the next, as the one that binds comes first. Outside metals each face has its own zero, its vacuum level, so a change of binding energy between faces includes that of their potentials, and spectra wouldn't show it as it stands. Members can differ in their site and coverage, and their own records have the known errors."], "members": [{"member": "bare amorphous Al₂O₃", "note": "1s of C in Hacac, bonded to H and 2 C; counted from free Hacac's C bonded to H and 2 C", "r²SCAN": -0.39, "HSE06": -0.36, "PBEsol": -0.43}, {"member": "amorphous Al₂O₃ with 7.2 F per nm²", "note": "1s of C in Hacac, bonded to H and 2 C; counted from free Hacac's C bonded to H and 2 C; its sort is unchecked against measurements", "r²SCAN": 1.01, "HSE06": 1.03, "PBEsol": 0.92}, {"member": "amorphous Al₂O₃ with 7.2 OH per nm²", "note": "1s of C in Hacac, bonded to H and 2 C; counted from free Hacac's C bonded to H and 2 C", "r²SCAN": 0.29, "HSE06": 0.33, "PBEsol": 0.19}], "agreement": {"margin": 0.1, "all methods": {"on_each_member's_sign": {"agree": 3, "disagree": 0}, "on_each_pair's_order": {"agree": 3, "disagree": 0}}, "HSE06 against r²SCAN": {"on_each_member's_sign": {"agree": 3, "disagree": 0}, "on_each_pair's_order": {"agree": 3, "disagree": 0}, "mean_difference": 0.03, "mean_absolute_difference_as_percent_of_the_mean_size": 5.3, "mean_absolute_difference_in_changes_between_members_as_percent_of_their_mean_size": 1.4}, "PBEsol against r²SCAN": {"on_each_member's_sign": {"agree": 3, "disagree": 0}, "on_each_pair's_order": {"agree": 3, "disagree": 0}, "mean_difference": -0.0767, "mean_absolute_difference_as_percent_of_the_mean_size": 13.6, "mean_absolute_difference_in_changes_between_members_as_percent_of_their_mean_size": 4.3}}}, {"quantity": "shift from the substrate's own line, of a surface atom that the species has changed, in eV", "methods_and_checks": ["Plane-wave PAW DFT in VASP 6.6.1, as the difference of total energies with and without a core hole, corrected on a surface for the hole's periodic images. Each functional takes the same structure, which r²SCAN+rVV10 in our DFT code relaxed, mostly from a learned potential's proposal. Each element's binding energies are tied to one measured line, so the functionals' agreement on their size shows little, and it's their changes between members that test them. The runs have a frozen core, and on our test molecules r²SCAN's 2p shifts of Al, Si, P and S were on average 6 to 7% larger than all-electron PySCF's, by up to 0.6 eV, and some metals' were off by as large a share or more. A small shift whose initial- and final-state parts nearly cancel can be off by a larger one. A member with unlike atoms of an element gives the sort that its note names. Unless the quantity names an element, that atom can be of another element from one member to the next, as the one that binds comes first. Outside metals each face has its own zero, its vacuum level, so a change of binding energy between faces includes that of their potentials, and spectra wouldn't show it as it stands. Members can differ in their site and coverage, and their own records have the known errors."], "members": [{"member": "bare amorphous Al₂O₃", "note": "1s of surface O bonded to 2 Al, and to C of the species", "r²SCAN": 1.26, "HSE06": 1.32, "PBEsol": 1.29}, {"member": "amorphous Al₂O₃ with 7.2 F per nm²", "note": "2p3/2 of surface Al bonded to F and 3 O, and to O of the species; its sort is unchecked against measurements", "r²SCAN": 0.52, "HSE06": 0.51, "PBEsol": 0.47}, {"member": "amorphous Al₂O₃ with 7.2 OH per nm²", "note": "2p3/2 of surface Al bonded to 5 O, and to O of the species", "r²SCAN": 0.76, "HSE06": 0.77, "PBEsol": 0.73}], "agreement": {"margin": 0.1, "all methods": {"on_each_member's_sign": {"agree": 3, "disagree": 0}, "on_each_pair's_order": {"agree": 3, "disagree": 0}}, "HSE06 against r²SCAN": {"on_each_member's_sign": {"agree": 3, "disagree": 0}, "on_each_pair's_order": {"agree": 3, "disagree": 0}, "mean_difference": 0.02, "mean_absolute_difference_as_percent_of_the_mean_size": 3.1, "mean_absolute_difference_in_changes_between_members_as_percent_of_their_mean_size": 9.5}, "PBEsol against r²SCAN": {"on_each_member's_sign": {"agree": 3, "disagree": 0}, "on_each_pair's_order": {"agree": 3, "disagree": 0}, "mean_difference": -0.0167, "mean_absolute_difference_as_percent_of_the_mean_size": 4.3, "mean_absolute_difference_in_changes_between_members_as_percent_of_their_mean_size": 10.8}}}]}